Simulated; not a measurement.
{"formula": "RbH5", "space_group": "C2/m", "property": "refractive index and optical absorption", "method": {"name": "r²SCAN by independent particles, moved to HSE06's gap, without excitons, local fields, phonons or spin–orbit coupling", "program": "dft", "known_error": "In our tests on 54 crystals with direct gaps over 1.2 eV, it missed the refractive index measured below the gap by 3% on average, while Abbe numbers were about a quarter too high, and absorption near the edge was often only half the measured."}, "notes": ["The onsets share the error of HSE06's gap. In our tests on 150 semiconductors to which it gave 1 to 4 eV, HSE06 missed the measured gap by 0.3 eV on average, and was up to about 1 eV too narrow in ionic ones.", "Coordinates of k are in the reciprocal axes of the conventional cell.", "The remaining notes are on the crystal's structure and ground state.", "The gap in r²SCAN is typically 20 to 30% too narrow, by our tests."], "structure": {"cell": {"a": 7.776, "b": 5.054, "c": 4.887, "beta": 126.65}, "sites": [["Rb", "2a", 0, 0, 0], ["H", "2d", 0, 0.5, 0.5], ["H", "4i", 0.2726, 0, 0.7471], ["H", "4i", 0.3423, 0, 0.684]], "relaxed_in": "r²SCAN", "starting_structure": "a calculated one from the Alexandria database"}, "values": {"refractive_index_at_long_wavelengths": 1.67, "electronic_permittivity": 2.8, "refractive_index_at_589_nm": 1.74, "refractive_index_at_589_nm_by_polarisation": {"along b": 1.61, "at 63° from a": 1.61, "at 26° from c": 1.98}, "birefringence_at_long_wavelengths": 0.308, "birefringence_at_589_nm": 0.37, "abbe_number": 12, "onset_of_direct_absorption_at_1_per_μm_eV": 3.62, "onset_above_band_gap_eV": 0.35, "onset_of_direct_absorption_at_10_per_μm_eV": 3.73, "direct_absorption_at_589_nm_per_μm": 0, "efficiency_of_an_ideal_solar_cell_0.5_μm_thick_by_direct_absorption_percent": 0.7}, "ground_state": {"method": "r²SCAN", "program": "dft", "energy_above_hull_meV_per_atom": 57, "magnetic_order": "none"}, "notes_on_the_results": {"notes": ["Every transition is moved up by 0.56 eV, which makes the least direct gap 3.62 eV, as in HSE06. The band gap in HSE06 is 3.27 eV, and without phonons nothing is absorbed between the two.", "The transition across r²SCAN's least direct gap, at the zone-boundary point k = (0.5, 0.5, 0), is allowed: its Kane energy 2|p|²/m is 2.95 eV, as a mean over polarisations.", "Some polarisation reaches 1 per μm at 3.62 eV, and at 4.23 eV all of them do, a spread of 0.61 eV. The first polarisation lies at 12° from c and the last nearly perpendicular to the bc plane, 87° apart.", "Up to 11 eV, the mean ε₂, smoothed by 0.1 eV, has peaks of 2.6 at 4.5 eV and 3.5 at 5.8 eV."]}, "run_times": {"this_property": ["HSE06 single point with band energies (6 atoms, 5×5×5 k-mesh, bands at 2 k-points): 8 s on 16 vCPUs (Intel Xeon).", "r²SCAN single point with independent-particle optics (6 atoms, 6×6×6 k-mesh, 25 bands, k·p interpolation between the k-points): 17 s on 4 vCPUs (Intel Xeon).", "r²SCAN single point with independent-particle optics (6 atoms, 6×6×6 k-mesh, 1 k-point for the optics, 10 empty bands): 8 s on 4 vCPUs (Intel Xeon).", "Together these used 3.8 vCPU-minutes."]}}